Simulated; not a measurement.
{"formula": "Li3PrBi2", "space_group": "P-3m1", "property": "orbital make-up of the electronic states", "method": {"name": "r²SCAN, with Löwdin's projections of the states", "program": "our DFT code", "known_error": "In our tests on 61 crystals, our DFT code and VASP agreed within 0.05 eV on a centre and 1 point on a share nine times in ten, but another choice of orbitals often changes a share by 10 to 60% of itself, and typically moves a centre by 0.1 eV, or by 0.3 for an early metal's d and 0.7 for a metal's p."}, "notes": ["Our DFT code projects the states on free atoms' orbitals, made orthogonal by Löwdin's method, and our own script averages over energy, so counts and shares are approximate.", "A shell's centre is the mean energy of the middle 80% of its filled states, over all its element's atoms, and its marks are the means around their 10% and 90% points. Its count includes its share of the bonds, so a formally empty shell has one too.", "Energies are from the Fermi level, and states are counted down to −17 eV. A shell may have gaps between its marks, so its centre is a mean and needn't be a level. Weight in a distant band can pull a mark far out, and the centre too.", "Densities of states are of both spins, and are converged to about 5%, except beside narrow peaks and in dips. Those at the Fermi level are averaged over about 0.1 eV, so beside a steep edge they take in its tail.", "The rest of the states lies in shells that aren't named, such as most elements' outer s, or in no orbital, as between the atoms. Most metals' empty p shells aren't projected on, so their neighbours' counts and shares take in part of that weight.", "The d shell of Pr is wide enough to take in part of the neighbours' states, so its weight in the filled states and at the Fermi level can be too high.", "These states are calculated without spin–orbit coupling, which would split Bi 6p.", "The remaining notes are on the crystal's structure and ground state.", "Pr is calculated as trivalent, with its 4f electrons held in the core, so their moment and levels are left out. Its PAW file is pslibrary's, regenerated with an added f projector that was set by agreement with VASP.", "The ground state's values with spin–orbit coupling are our DFT code's without it, plus the changes that VASP finds in r²SCAN, since our DFT code can't add it with our PAW files that hold 4f electrons in the core."], "caution": "The crystal's structure or ground state is in some doubt; see the notes after the results.", "structure": {"cell": {"a": 4.703, "c": 7.523}, "sites": [["Li", "1a", 0, 0, 0], ["Li", "2d", "1/3", "2/3", 0.1453], ["Pr", "1b", 0, 0, 0.5], ["Bi", "2d", "1/3", "2/3", 0.7555]], "relaxed_in": "r²SCAN", "starting_structure": "a measured one from the Crystallography Open Database"}, "values": {"filled_shells": {"Pr 5d": {"electrons_per_atom": 2.0, "centre_eV": null, "lower_mark_eV": null, "upper_mark_eV": -1.3}, "Bi 6s": {"electrons_per_atom": 1.7, "centre_eV": -10.92, "lower_mark_eV": -11.2, "upper_mark_eV": -10.1}, "Bi 6p": {"electrons_per_atom": 4.3, "centre_eV": -2.4, "lower_mark_eV": -3.7, "upper_mark_eV": -1.2}}, "states_at_the_fermi_level_per_eV_per_atom": 0.027, "mean_states_per_eV_per_atom_in_ranges_from_the_fermi_level": {"−1.5 to 0 eV": 0.21, "−0.3 to 0 eV": 0.017, "0 to 0.3 eV": 0.087, "0 to 1.5 eV": 0.29}, "shares_at_the_fermi_level_percent": {"Pr 5d": 64, "Bi 6p": 25, "the rest": 11}, "states_at_the_fermi_level_per_eV_per_atom_of_its_element": {"Pr 5d": 0.1, "Bi 6s": 0.0, "Bi 6p": 0.02}}, "ground_state": {"method": "r²SCAN", "program": "our DFT code", "energy_above_hull_meV_per_atom": 0, "magnetic_order_without_4f_moments": "none"}, "notes_on_the_results": {"notes": ["Part of Pr 5d lies far down, among the s bands, which pull its lower mark down to −7.1 eV, and can pull its centre too, which comes out at −2.41 eV, so neither is given as a value.", "Within 1.5 eV of the Fermi level the density of states, per eV and atom and averaged over about 0.1 eV, is highest (0.57) at the lower end of that range. Within 1.5 eV of the Fermi level it is lowest (0.013) at −0.10 eV.", "The remaining notes are on the crystal's structure and ground state.", "The ground state's bands, in r²SCAN, touch or overlap only slightly, and that functional can close a real gap."]}, "run_times": {"this_property": ["Our DFT code, r²SCAN single point with density of states (6 atoms, 405 k-points, 2,304-point k-mesh for the density of states): 9 s on 16 vCPUs (AMD EPYC)."]}}